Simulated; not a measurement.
{"material": "amorphous Ba₀.₆Ga₀.₄O₁.₂ on 4H-SiC", "family": "amorphous insulators on GaN and silicon carbide", "design": {"channel": "4H-SiC", "host": "Ba", "guest": "Ga", "share": 0.4, "nitrogen": 0}, "what": "one cell of amorphous Ba₀.₆Ga₀.₄O₁.₂", "formula": "Ba27Ga18O54", "method": "Quenched from the melt with the learned potential PET-MAD, which also gave the vibrations, and relaxed with its cell in r²SCAN (our DFT code). The gap with vibrations is from one snapshot, so its difference from the gap at rest is noisy. A gap is at Γ. It passes over one filled level for every 20 anions, and up to as many empty ones that are spread over fewer than ten atoms. The optical permittivity is from r²SCAN in VASP.", "check_against_measurements": {"summary": "Barriers for holes were compared with 18 photoemission values from three groups, mostly of simple oxides on GaN. A change of insulator within one group's values was 0.63 eV off, against 1.03 eV for predicting no change, but among the metal oxides alone it was hardly better than predicting no change. Barriers for electrons failed the same check (1.6 eV off, no better than no change), and oxynitrides, the interface's own dipole and the other properties are unchecked.", "properties": {"barrier for holes": {"bar": "missed, with an error in a change of 0.63 eV, where 0.5 was allowed and predicting no change gives 1.03", "least_change_taken_as_resolved": "0.65 eV"}}, "failed": {"barrier for electrons": "an error in a change of 1.63 eV, against a bar of 0.50 and 1.60 for predicting no change"}}, "known_limit": "Against 12 measured cases on GaN and SiC, ten of this method's conduction edges were within about 0.8 eV, as often high as low. MgO's was about 3 eV too low, and that of an oxide of Al and Ti 1.5 eV too high. So a change in the barrier for electrons between insulators was no better than predicting none.", "caveats": ["By our own rule, a cell is partly crystallised if its cations' strongest Bragg peak is over half a perfect crystal's. Glassy ones have 0.15 to 0.4 of it, and some lie between.", "The hybrid's gaps of these glasses can miss those of real films by about 2 eV either way. Silica's is 9.9 eV against a measured 8.9 (Afanas'ev and Stesmans, 2000), and MgO's barriers on GaN are 2.3 eV for holes and 0.1 for electrons, against a measured 1.2 and 2.8 (Supardan and colleagues, 2019)."], "quench_ps": 14.1, "partly_crystallised": false, "density_g_cm3": 5.137, "optical_permittivity_zz": 3.362, "gap_ev": {"r2scan": 2.865, "hse06": 3.805, "dielectric_dependent_pbe0": 4.938, "dielectric_dependent_pbe0_with_vibrations": 4.687}, "cations": {"Ba": {"anions_around": 5.444, "median_bond_angstrom": 2.677}, "Ga": {"anions_around": 4.0, "median_bond_angstrom": 1.851}}, "largest_force_left_ev_angstrom": 0.027, "structure_from_learned_potential": {"lattice_angstrom": [[12.394, 0.0, 0.0], [0.0, 12.394, 0.0], [0.0, 0.0, 12.394]], "sites_fractional": [["O", 0.4909, 0.3958, 0.0725], ["Ba", 0.6833, 0.3536, 0.9893], ["Ba", 0.9361, 0.2927, 0.4982], ["Ba", 0.8867, 0.5464, 0.163], ["Ga", 0.7534, 0.84, 0.0098], ["O", 0.0468, 0.9571, 0.7975], ["Ga", 0.7274, 0.2873, 0.3146], ["Ba", 0.4277, 0.4554, 0.8591], ["Ba", 0.0526, 0.6305, 0.3762], ["Ga", 0.7851, 0.7785, 0.259], ["O", 0.1771, 0.7886, 0.287], ["O", 0.8126, 0.4985, 0.5176], ["Ba", 0.3593, 0.1748, 0.352], ["Ba", 0.0435, 0.1721, 0.1012], ["O", 0.2842, 0.2158, 0.6826], ["O", 0.2443, 0.4021, 0.2277], ["O", 0.3425, 0.4658, 0.6735], ["O", 0.7658, 0.6534, 0.3384], ["Ba", 0.7773, 0.0455, 0.2048], ["O", 0.4742, 0.8659, 0.9144], ["Ba", 0.2008, 0.6358, 0.9268], ["Ba", 0.9847, 0.4268, 0.8724], ["O", 0.0819, 0.4199, 0.42], ["O", 0.1218, 0.8308, 0.0534], ["O", 0.6107, 0.7945, 0.5536], ["Ga", 0.9041, 0.5487, 0.6298], ["O", 0.51, 0.3165, 0.7066], ["Ga", 0.1482, 0.9344, 0.9219], ["O", 0.8253, 0.9227, 0.6959], ["Ba", 0.3175, 0.2455, 0.0096], ["O", 0.6941, 0.7903, 0.14], ["O", 0.0734, 0.6054, 0.7838], ["Ba", 0.6875, 0.4168, 0.6715], ["O", 0.5092, 0.0529, 0.4462], ["Ga", 0.9539, 0.9864, 0.6559], ["O", 0.7053, 0.2575, 0.8088], ["O", 0.4871, 0.3505, 0.302], ["Ba", 0.1108, 0.165, 0.7801], ["O", 0.4305, 0.1697, 0.1586], ["Ga", 0.7411, 0.5965, 0.8724], ["O", 0.0111, 0.9157, 0.5424], ["Ga", 0.2005, 0.7333, 0.1526], ["Ba", 0.6191, 0.8687, 0.7438], ["O", 0.9753, 0.9909, 0.1748], ["Ga", 0.5345, 0.3664, 0.4406], ["O", 0.2669, 0.9151, 0.4612], ["Ba", 0.516, 0.0315, 0.0163], ["O", 0.7108, 0.7417, 0.9022], ["O", 0.7597, 0.896, 0.3461], ["Ba", 0.9371, 0.7602, 0.8105], ["O", 0.947, 0.1326, 0.6503], ["O", 0.4951, 0.2041, 0.9143], ["Ga", 0.3747, 0.8044, 0.8243], ["O", 0.9002, 0.8299, 0.0009], ["O", 0.1371, 0.1949, 0.3156], ["O", 0.1132, 0.6039, 0.1412], ["O", 0.4088, 0.7159, 0.3722], ["O", 0.3919, 0.8355, 0.6821], ["O", 0.2217, 0.6734, 0.4944], ["Ba", 0.0871, 0.9862, 0.3653], ["O", 0.9809, 0.6587, 0.5709], ["O", 0.8064, 0.601, 0.7355], ["O", 0.1857, 0.0687, 0.9662], ["O", 0.0344, 0.3827, 0.1787], ["O", 0.7608, 0.4302, 0.292], ["Ba", 0.5173, 0.6943, 0.0159], ["Ba", 0.5463, 0.8645, 0.3766], ["Ba", 0.1556, 0.5046, 0.6123], ["Ga", 0.5667, 0.2013, 0.7844], ["O", 0.9302, 0.7579, 0.222], ["Ba", 0.826, 0.0965, 0.8458], ["Ga", 0.9851, 0.8549, 0.1189], ["O", 0.8276, 0.1842, 0.346], ["Ba", 0.6849, 0.0924, 0.5239], ["O", 0.5813, 0.5091, 0.4569], ["Ba", 0.4002, 0.5364, 0.2586], ["O", 0.9575, 0.4153, 0.6685], ["Ba", 0.1649, 0.8113, 0.6379], ["Ga", 0.2791, 0.779, 0.4014], ["O", 0.4083, 0.3173, 0.497], ["Ba", 0.4499, 0.6531, 0.5772], ["O", 0.1917, 0.4218, 0.9836], ["Ga", 0.5189, 0.2893, 0.1725], ["O", 0.23, 0.8362, 0.8499], ["O", 0.6625, 0.2409, 0.1841], ["O", 0.5782, 0.0734, 0.7106], ["O", 0.332, 0.6853, 0.1113], ["Ga", 0.1247, 0.3419, 0.3035], ["O", 0.3935, 0.6577, 0.8491], ["O", 0.713, 0.9813, 0.9929], ["O", 0.6182, 0.5171, 0.8612], ["Ba", 0.8134, 0.7843, 0.5228], ["Ga", 0.7229, 0.5252, 0.4024], ["Ba", 0.3884, 0.0313, 0.6086], ["O", 0.6613, 0.2897, 0.4551], ["Ga", 0.3744, 0.3238, 0.6409], ["O", 0.9659, 0.225, 0.9251], ["O", 0.8256, 0.5239, 0.9716], ["Ga", 0.1535, 0.4589, 0.1212]]}, "structure_after_r2scan": {"lattice_angstrom": [[13.03, 0.373, -0.215], [0.373, 11.92, 0.2], [-0.215, 0.2, 12.146]], "sites_fractional": [["O", 0.5346, 0.4367, 0.0597], ["Ba", 0.7076, 0.3394, 0.9911], ["Ba", 0.9335, 0.2861, 0.48], ["Ba", 0.8858, 0.5397, 0.1766], ["Ga", 0.7518, 0.8325, 0.0085], ["O", 0.0471, 0.9461, 0.7917], ["Ga", 0.7105, 0.2821, 0.3139], ["Ba", 0.4664, 0.4489, 0.8578], ["Ba", 0.0435, 0.6561, 0.384], ["Ga", 0.7852, 0.7789, 0.2643], ["O", 0.1766, 0.7999, 0.2828], ["O", 0.8158, 0.4755, 0.5228], ["Ba", 0.3538, 0.206, 0.3287], ["Ba", 0.0664, 0.1704, 0.0927], ["O", 0.2869, 0.2428, 0.6864], ["O", 0.2308, 0.3927, 0.2452], ["O", 0.3456, 0.486, 0.685], ["O", 0.7804, 0.65, 0.3511], ["Ba", 0.7861, 0.046, 0.2006], ["O", 0.4734, 0.8784, 0.9387], ["Ba", 0.2392, 0.6095, 0.9234], ["Ba", 0.9925, 0.4348, 0.8871], ["O", 0.0611, 0.4376, 0.4132], ["O", 0.1095, 0.8359, 0.0457], ["O", 0.6104, 0.805, 0.5603], ["Ga", 0.9111, 0.5226, 0.6292], ["O", 0.5163, 0.3183, 0.6891], ["Ga", 0.1466, 0.9289, 0.9147], ["O", 0.8302, 0.922, 0.6975], ["Ba", 0.3106, 0.2257, 0.943], ["O", 0.6997, 0.7778, 0.1398], ["O", 0.0964, 0.606, 0.7921], ["Ba", 0.6967, 0.3924, 0.6655], ["O", 0.4884, 0.0534, 0.4228], ["Ga", 0.9523, 0.9736, 0.6494], ["O", 0.7036, 0.2285, 0.8099], ["O", 0.4812, 0.3825, 0.2886], ["Ba", 0.0887, 0.1835, 0.7575], ["O", 0.4183, 0.2152, 0.1306], ["Ga", 0.7503, 0.5858, 0.8693], ["O", 0.0042, 0.8872, 0.5428], ["Ga", 0.1957, 0.7387, 0.1469], ["Ba", 0.6086, 0.8719, 0.7576], ["O", 0.9752, 0.0019, 0.1664], ["Ga", 0.5296, 0.3825, 0.4333], ["O", 0.2425, 0.923, 0.4788], ["Ba", 0.5273, 0.0421, 0.0421], ["O", 0.7152, 0.7332, 0.9013], ["O", 0.7499, 0.8983, 0.3488], ["Ba", 0.9475, 0.7463, 0.8144], ["O", 0.9529, 0.1239, 0.6276], ["O", 0.4994, 0.2006, 0.9026], ["Ga", 0.3837, 0.8142, 0.8445], ["O", 0.892, 0.8415, 0.9944], ["O", 0.1189, 0.1954, 0.3345], ["O", 0.1211, 0.6053, 0.1378], ["O", 0.3999, 0.7351, 0.3937], ["O", 0.397, 0.8468, 0.6971], ["O", 0.2189, 0.669, 0.4907], ["Ba", 0.0721, 0.9928, 0.3741], ["O", 0.9761, 0.6401, 0.5758], ["O", 0.8317, 0.5814, 0.7445], ["O", 0.1821, 0.0696, 0.9454], ["O", 0.0336, 0.3828, 0.1692], ["O", 0.7557, 0.4246, 0.2929], ["Ba", 0.5201, 0.6787, 0.048], ["Ba", 0.5445, 0.8581, 0.371], ["Ba", 0.1577, 0.4942, 0.6161], ["Ga", 0.5698, 0.1913, 0.7752], ["O", 0.9234, 0.7676, 0.2217], ["Ba", 0.8414, 0.0715, 0.8593], ["Ga", 0.9794, 0.8608, 0.1127], ["O", 0.813, 0.1755, 0.3522], ["Ba", 0.6677, 0.0731, 0.5097], ["O", 0.5922, 0.5174, 0.4624], ["Ba", 0.348, 0.5511, 0.3034], ["O", 0.9838, 0.3911, 0.6759], ["Ba", 0.1721, 0.8048, 0.6514], ["Ga", 0.2683, 0.7909, 0.4093], ["O", 0.4008, 0.3582, 0.4856], ["Ba", 0.4549, 0.6597, 0.5974], ["O", 0.1874, 0.4002, 0.989], ["Ga", 0.5141, 0.3207, 0.1561], ["O", 0.2416, 0.8279, 0.862], ["O", 0.6455, 0.2372, 0.1832], ["O", 0.5654, 0.0704, 0.6885], ["O", 0.3259, 0.6863, 0.1201], ["Ga", 0.1097, 0.3463, 0.309], ["O", 0.4216, 0.661, 0.8645], ["O", 0.7076, 0.9814, 0.9907], ["O", 0.6439, 0.5006, 0.8366], ["Ba", 0.8061, 0.7746, 0.5386], ["Ga", 0.7249, 0.5206, 0.4062], ["Ba", 0.3798, 0.0398, 0.5962], ["O", 0.6422, 0.2829, 0.4484], ["Ga", 0.3795, 0.3429, 0.637], ["O", 0.9647, 0.224, 0.9205], ["O", 0.828, 0.5126, 0.983], ["Ga", 0.1528, 0.4524, 0.1229]]}, "run_times": ["r²SCAN and HSE06 on the channel's crystal in our DFT code (8 atoms): 8 s on 16 vCPUs (Intel Xeon).", "melt, quench and vibrations of the glass with PET-MAD, 6 runs (99 atoms): 1,330 to 1,946 s each on 4 vCPUs (AMD EPYC).", "r²SCAN relaxation of the glass in our DFT code, 6 runs (99 atoms): 360 to 731 s each on 16 vCPUs (Intel Xeon).", "levels of the glass in our DFT code, once with HSE06 and twice with dielectric-dependent PBE0, 6 runs (99 atoms): 467 to 1,939 s each on 16 vCPUs (Intel Xeon).", "melt and quench of the insulator on the channel with PET-MAD, 10 runs (279 atoms): 958 to 2,612 s each on 16 vCPUs (AMD EPYC).", "r²SCAN relaxation of the stack in our DFT code, 10 runs (375 atoms): 363 to 871 s each on 16 vCPUs (Intel Xeon)."]}